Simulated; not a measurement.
{"formula": "Cu2CdB2O6", "space_group": "P2_1/c", "property": "magnetic ground state among collinear orders", "method": {"name": "r²SCAN+U (U = 3 eV on Cu)", "program": "dft", "known_error": "It can choose the wrong order, or give one to a crystal that really has none, and on three antiferromagnets of divalent Cu in our tests, r²SCAN with a U made the strongest coupling 1.3 to 1.9 times the measured one. Its competing phases and elements may have used any of our builds. Put on one zero, their energies agreed within 0.13 meV per atom in nine of ten, but about one magnetic run in fifty ended in another state."}, "notes": ["The moments are spins alone, and a site's is that within a sphere whose radius is about 0.4 of its atom's shortest bond.", "A label such as Cu1 counts that element's sites, in the structure's order.", "In our tests on ten oxides and oxychlorides of divalent Cu, the gap in r²SCAN with a U missed measured ones by 0.4 eV on average, and was from 1.0 too narrow to 0.4 too wide."], "caution": "Some of these results are doubtful; see the notes after them.", "values": {"magnetic_order": "antiferromagnetic", "kind_of_order_is_decided_in_this_method": true, "net_moment_μB_per_formula_unit": 0.0, "site_moments_μB": {"Cu1": [0.69, -0.69], "Cu2": [0.71, -0.71], "O2": [0.16, -0.16], "O3": [0.04, -0.04], "O4": [0.06, -0.06], "O5": [0.05, -0.05]}, "list_of_orders": [{"order": "the ground state's order (spins opposed in all of the Cu2–Cu2 pairs at 2.97 Å, none of the Cu1–Cu2 pairs at 3.23 Å, none of the Cu1–Cu1 pairs at 3.43 Å, all at 4.65 Å and none of the Cu1–Cu2 pairs at 5.08 Å)", "energy_meV_per_magnetic_atom": -6.6}, {"order": "spins opposed in all of the Cu2–Cu2 pairs at 2.97 Å, none of the Cu1–Cu2 pairs at 3.23 Å, all of the Cu1–Cu1 pairs at 3.43 Å, none at 4.65 Å and all of the Cu1–Cu2 pairs at 5.08 Å", "energy_meV_per_magnetic_atom": -6.2}, {"order": "spins opposed in all of the Cu2–Cu2 pairs at 2.97 Å, none of the Cu1–Cu2 pairs at 3.23 Å, none of the Cu1–Cu1 pairs at 3.43 Å, none at 4.65 Å and all of the Cu1–Cu2 pairs at 5.08 Å", "energy_meV_per_magnetic_atom": -5.4}, {"order": "parallel spins", "energy_meV_per_magnetic_atom": 0}]}, "structure": {"cell": {"a": 3.433, "b": 15.15, "c": 9.311, "beta": 93.15}, "sites": [["Cu", "4e", 0.1892, 0.2471, 0.1297], ["Cu", "4e", 0.1887, 0.0399, 0.6333], ["Cd", "4e", 0.2931, 0.6314, 0.6149], ["B", "4e", 0.2961, 0.6527, 0.0802], ["B", "4e", 0.3864, 0.089, 0.1865], ["O", "4e", 0.1635, 0.5733, 0.0317], ["O", "4e", 0.1872, 0.1493, 0.7341], ["O", "4e", 0.2142, 0.124, 0.0629], ["O", "4e", 0.2526, 0.7298, 0.0069], ["O", "4e", 0.4414, 0.0037, 0.2165], ["O", "4e", 0.4966, 0.6579, 0.2166]], "relaxed_in": "r²SCAN+U (U = 3 eV on Cu)", "starting_structure": "a measured one from the Crystallography Open Database"}, "ground_state": {"method": "r²SCAN+U", "program": "dft", "energy_above_hull_meV_per_atom": 18}, "notes_on_the_results": {"notes": ["By their coarse meshes of k-points, the list's energies can be several meV off.", "Spins are opposed in all of the Cu2–Cu2 pairs at 2.99 Å and in none of the Cu1–Cu2 pairs at 3.23 Å. The spins form (001) layers 2.2 to 2.4 Å apart, two up and two down.", "This is the lowest state found from 45 collinear starts. The list's distances and energies, per Cu, are from rougher runs with fewer k-points, on the structure relaxed from parallel spins. With the two compared states relaxed and with the full k-points, this state lies 6.9 meV per Cu below parallel spins. The list leaves out further states, from −5.2 up.", "The electrons with a U may settle in several states, and this is the lowest that a search found in this cell."]}}